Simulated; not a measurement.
{"formula": "Bi6GeSe10", "space_group": "R-3m", "property": "band gap under pressure", "method": {"name": "r²SCAN+rVV10, from cells of slightly less and more volume with the shape and atoms relaxed, at 0 K", "program": "dft", "known_error": "In our tests of r²SCAN on nine mostly stiff crystals without moments, the gap's dE/d ln V was on average 1.0 eV from the measured one and its dE/dP 7 meV per GPa, though a soft crystal's error per GPa can be many times that."}, "notes": ["Its molecules, chains or layers are only weakly bound to one another, so the modulus, and any slope per GPa, is rough.", "The remaining notes are on the crystal's structure and ground state.", "The ground state's band edges weren't searched for again with spin–orbit coupling, so its gap with that may be too wide. The ground state's two gaps alone don't show whether spin–orbit coupling has inverted the bands.", "Without spin–orbit coupling, the gap in r²SCAN+rVV10 of a compound of Pb, Bi or Po can be far wider than the real one, as it is in PbTe and Bi₂Te₃.", "With spin–orbit coupling a gap in r²SCAN+rVV10 is usually too narrow, unless the bands are inverted, so it needn't be nearer the real one than the gap without."], "caution": "Some of these results are doubtful; see the notes after them.", "structure": {"cell": {"a": 4.123, "c": 97.744}, "sites": [["Ge", "3a", 0, 0, 0], ["Bi", "6c", 0, 0, 0.2367], ["Bi", "6c", 0, 0, 0.2974], ["Bi", "6c", 0, 0, 0.4697], ["Se", "6c", 0, 0, 0.0519], ["Se", "6c", 0, 0, 0.1165], ["Se", "6c", 0, 0, 0.181], ["Se", "6c", 0, 0, 0.3492], ["Se", "6c", 0, 0, 0.4139]], "relaxed_in": "r²SCAN+rVV10", "starting_structure": "a guess, made by putting other elements into a known structure and scaling its cell"}, "values": {"gap_slope_with_pressure_meV_per_GPa": -137, "gap_slope_with_log_volume_eV": 4.51, "least_direct_gap_slope_with_log_volume_eV": 4.51, "hydrostatic_bulk_modulus_GPa": 32.9}, "ground_state": {"method": "r²SCAN+rVV10", "program": "dft", "energy_above_hull_meV_per_atom": 12, "band_gap_eV": 0.64, "band_gap_with_spin_orbit_eV": 0.07, "magnetic_order": "none"}, "notes_on_the_results": {"notes": ["With 2% less and more volume (steps of 0.02 in ln V), and the shape and atoms relaxed, the pressure changes by +0.73 and −0.58 GPa, which is a bulk modulus of 32.9 GPa. Each 1% of volume changes a by 0.17% and c by 0.66%.", "The r²SCAN+rVV10 gap changes by −90 meV when squeezed and by +90 meV when stretched, so dE/d ln V is 4.51 eV and dE/dP is −137.3 meV per GPa.", "The gap stays direct, so the least direct gap has nearly the same slope.", "Spin–orbit coupling more than halves the gap in r²SCAN+rVV10, so these values, which leave it out, may be far off."]}, "run_times": {"this_property": ["r²SCAN+rVV10 relaxation in a fixed cell, 7 runs (17 atoms, 100 k-points): from 12 s (1 step) to 28 s (4 steps) on 16 vCPUs (AMD EPYC), summing to 2.4 min.", "r²SCAN+rVV10 single point with band energies, 3 runs (17 atoms, 64 k-points, bands at 16 k-points): 8 to 9 s each on 16 vCPUs (AMD EPYC), summing to 25 s.", "Together these used 44 vCPU-minutes."]}}